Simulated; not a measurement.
{"formula": "K2Mg(CO3)2", "space_group": "R-3m", "property": "effective masses", "method": {"name": "r²SCAN without spin–orbit coupling or phonons, as the bare bands' conductivity masses, averaged over each edge's carriers at 300 K", "program": "The DFT code and BoltzTraP2 26.3.1", "known_error": "In our tests against HSE06 with spin–orbit coupling, r²SCAN's mean masses were 8% off for the electrons of 12 semiconductors and 13% off for the holes of nine, which were mostly too light."}, "notes": ["A carrier's mass is the harmonic mean over directions.", "The distance to the next band is the least at one k-point, among the states within 0.1 eV of the edge.", "The remaining notes are on the crystal's structure and ground state.", "The gap in r²SCAN is typically 20 to 30% too narrow, by our tests."], "structure": {"cell": {"a": 5.154, "c": 17.183}, "sites": [["K", "6c", 0, 0, 0.2103], ["Mg", "3a", 0, 0, 0], ["C", "6c", 0, 0, 0.404], ["O", "18h", 0.1443, 0.8557, 0.5947]], "relaxed_in": "r²SCAN", "starting_structure": "a calculated one from the Materials Project"}, "values": {"electron_mass_mₑ": 1.2, "electron_masses_by_direction_mₑ": {"in the ab plane": 1.1, "along c": 1.4}, "electron_density_of_states_mass_mₑ": 1.1, "effective_density_of_conduction_states_at_300_K_per_cm3": 3.1e+19, "conduction_bottom_at": "Γ", "distance_to_the_next_conduction_band_eV": 0.58, "hole_mass_mₑ": 2.0, "hole_masses_by_direction_mₑ": {"in the ab plane": 1.4, "along c": 28}, "hole_density_of_states_mass_mₑ": 3.0, "effective_density_of_valence_states_at_300_K_per_cm3": 1.3e+20, "valence_top_at": "Γ", "distance_to_the_next_valence_band_eV": 0.19}, "ground_state": {"method": "r²SCAN", "program": "dft", "energy_above_hull_meV_per_atom": 0, "magnetic_order": "none"}, "notes_on_the_results": {"notes": ["The remaining notes are on the crystal's structure and ground state.", "The crystal's relaxation began in space group C2/m with 11 atoms in the primitive cell, and ended within 0.03 Å of the higher symmetry of space group R-3m."]}, "run_times": {"this_property": ["r²SCAN single point with band energies (11 atoms, 72 k-points, bands at 114 k-points): 13 s on 4 vCPUs (AMD EPYC).", "r²SCAN single point with band energies, 4 runs (11 atoms, 72 k-points): from 7 s (bands at 190 k-points) to 9 s (bands at 320 k-points) on 16 vCPUs (AMD EPYC), summing to 31 s.", "BoltzTraP2, band interpolation and Boltzmann transport (11 atoms, 3 bands, 496 irreducible k-points): 11 s on 4 vCPUs (AMD EPYC).", "Together these used 9.9 vCPU-minutes."]}}